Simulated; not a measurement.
{"formula": "BaCuSn", "space_group": "C2/m", "property": "relaxed structure and formation energy", "method": {"name": "r²SCAN", "program": "dft", "known_error": "On alloys and other crystals with few anions or none in our tests, it missed measured formation enthalpies by 0.05 eV per atom and volumes by 1.5% on average. Its competing phases and elements may have used any of our builds. Put on one zero, their energies agreed within 0.13 meV per atom in nine of ten, but about one magnetic run in fifty ended in another state."}, "notes": ["A learned potential took the relaxation's first steps, and DFT finished it. No distortion of lower symmetry was looked for, except any that an order of spins or orbitals brings, so the crystal may be unstable against one.", "The values with spin–orbit coupling rest on a further run, with no atom moved. All the others leave it out.", "The hull is built from a list of measured and predicted phases of these elements, in the same method. Most of those were relaxed by a learned potential and then loosely by DFT, which in a few left the potential's cell as it was.", "In our tests the cohesive energies of 22 transition metals missed by 0.4 eV per atom on average, and a compound carries its elements' errors in proportion.", "The states at the Fermi level are averaged over about 0.1 eV.", "The formation energy is relative to bcc Ba, fcc Cu and grey Sn.", "r²SCAN puts grey tin, the reference for Sn, about 0.1 eV per atom too far below white tin, the metal (against the real difference in Mehl et al., arXiv:2010.07168). So a metal's formation energy can be about 0.1 eV too high for each Sn atom, as our fit to measured intermetallics also finds, with a wide scatter. That changes its energy above the hull only where elemental Sn is a competing phase."], "values": {"formation_energy_eV_per_atom": -0.47, "energy_above_hull_meV_per_atom": 94, "cohesive_energy_eV_per_atom": 3.53, "band_gap_eV": 0.0, "states_at_fermi_level_per_eV_per_atom": 0.64, "unenhanced_sommerfeld_coefficient_mJ_per_K2_per_mol_of_atoms": 1.52, "density_g_per_cm3": 5.91, "volume_Å3_per_atom": 29.92, "magnetic_order": "none", "formation_energy_with_spin_orbit_eV_per_atom": -0.471, "band_gap_with_spin_orbit_eV": 0.0, "states_at_fermi_level_with_spin_orbit_per_eV_per_atom": 0.65, "dimensions_of_bonding": 3, "is_polar": false, "nearest_neighbours_Å": {"Cu–Sn": 2.57, "Ba–Cu": 3.23}, "neighbours": {"Ba": "4 Cu (1 at 3.23, 2 at 3.67 and 1 at 3.68 Å), 7 Sn at 3.68 to 3.97 Å and 2 Ba at 4.13 and 4.18 Å", "Cu": "3 Sn (2 at 2.57 and 1 at 2.61 Å), 2 Cu at 2.60 Å and 4 Ba (1 at 3.23, 2 at 3.67 and 1 at 3.68 Å)", "Sn": "3 Cu (2 at 2.57 and 1 at 2.61 Å) and 7 Ba at 3.68 to 3.97 Å"}, "lowest_mixture_of_other_formulas": [{"formula": "BaSn", "space_group": "Cmcm", "share_of_atoms": 0.667, "formation_energy_eV_per_atom": -0.846, "structure_is_from": "the Materials Project"}, {"formula": "Cu", "share_of_atoms": 0.333}], "energy_above_that_mixture_meV_per_atom": 94}, "structure": {"cell": {"a": 13.43, "b": 4.392, "c": 6.242, "beta": 102.84}, "sites": [["Ba", "4i", 0.1045, 0, 0.3027], ["Cu", "4i", 0.2172, 0, 0.8969], ["Sn", "4i", 0.3787, 0, 0.2182]], "relaxed_in": "r²SCAN", "before_relaxation": {"source": "a calculated one from the Alexandria database", "space_group": "C2/m", "cell": {"a": 13.493, "b": 4.426, "c": 6.279, "beta": 102.91}, "sites": [["Ba", "4i", 0.1067, 0, 0.3041], ["Cu", "4i", 0.2182, 0, 0.8942], ["Sn", "4i", 0.3815, 0, 0.2186]]}}, "notes_on_the_results": {"notes": ["Another structure of this formula, one built by analogy with a form of CaCuSn, in space group Imm2, lies 78 meV per atom above the crystal.", "No lower state came from starting with parallel spins."]}, "run_times": {"relaxation_and_ground_state": ["The learned potential PET-MAD, first guess at the structure, which DFT may not use (6 atoms): 7 s on 4 vCPUs (AMD EPYC).", "r²SCAN single point, 5 runs (6 atoms): from 6 s (192 k-points, light settings) to 16 s (540 k-points) on 4 vCPUs (AMD EPYC), summing to 50 s.", "r²SCAN relaxation (6 atoms, 225 k-points, 5 steps): 9 s on 16 vCPUs (Intel Xeon).", "r²SCAN single point with band energies (6 atoms, 240 k-points, bands at 314 k-points): 9 s on 16 vCPUs (AMD EPYC).", "r²SCAN single point with density of states (6 atoms, 135 k-points, 1,080-point k-mesh for the density of states): 10 s on 16 vCPUs (Intel Xeon).", "r²SCAN+SOC single point with density of states (6 atoms, 135 k-points, 1,080-point k-mesh for the density of states): 38 s on 16 vCPUs (Intel Xeon).", "Together these used 21 vCPU-minutes."]}}